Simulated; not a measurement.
{"formula": "NaSbS2", "space_group": "C2/c", "property": "relaxed structure and ground state", "method": {"name": "revPBE+D3", "program": "dft", "in_general": "The crystal is relaxed with density functional theory in a plane-wave PAW code, using revPBE+D3, with spin. That is revPBE, a GGA functional, with the D3(BJ) correction for dispersion forces. DFT starts from a learned potential's guess (PET-MAD or PET-OMat) where that lies near the starting structure, and from the starting structure too where the guess goes far. A few collinear magnetic orders are tried wherever a moment survives, and the relaxation keeps the starting symmetry unless such an order lowers it. All this is at 0 K, for perfectly ordered crystals, without zero-point energy, spin–orbit coupling or a Hubbard U.", "caveats": ["It was published in P-1, but has C2/c within 0.1 Å."]}, "structure": {"cell": {"a": 7.988, "b": 7.928, "c": 6.766, "beta": 124.16}, "sites": [["Na", "4e", 0, 0.1325, 0.25], ["Sb", "4e", 0, 0.6106, 0.25], ["S", "8f", 0.2294, 0.4017, 0.2404]], "relaxed_in": "revPBE+D3", "starting_structure": "a measured one from the Crystallography Open Database", "before_relaxation": {"space_group": "P-1", "cell": {"a": 5.825, "b": 5.828, "c": 6.833, "alpha": 113.46, "beta": 113.48, "gamma": 90.07}, "sites": [["Na", "2i", 0.1338, 0.3684, 0.2495], ["Sb", "2i", 0.3972, 0.1027, 0.75], ["S", "2i", 0.1907, 0.8681, 0.2594], ["S", "2i", 0.3681, 0.6909, 0.7601]]}}, "values": {"volume_Å3_per_atom": 22.16, "density_g_per_cm3": 3.91, "formation_energy_eV_per_atom": -0.786, "band_gap_eV": 0.28, "least_direct_gap_eV": 0.44, "magnetic_order": "none"}, "measured": ["Measured at an unlisted temperature, in space group P-1: a = 5.825 Å, b = 5.828 Å, c = 6.833 Å, α = 113.46°, β = 113.48° and γ = 90.07° (Zhurnal Strukturnoi Khimii 20, 148, 1979; COD 1530128). The relaxed volume is 7.5% smaller. The relaxed crystal is more symmetric than the measured one: its cell's shape differs by strains of up to 1.9%, and its atoms are displaced by up to 0.11 Å."], "notes_on_the_results": {"notes": ["Relaxed NaSbS₂: space group C2/c, 8 atoms in the primitive cell, 22.16 Å³ per atom, 3.91 g/cm³", "The crystal began in space group P-1 with 8 atoms in the primitive cell, and ended within 0.03 Å of this higher symmetry.", "Neighbours: Na has 6 S (2 at 2.80, 2 at 2.84 and 2 at 2.87 Å) [NaS₆ octahedron, angles 82 to 99°]. Sb has 6 S (2 at 2.50, 2 at 2.75 and 2 at 3.14 Å). S has 3 Sb (1 at 2.50, 1 at 2.75 and 1 at 3.14 Å) and 3 Na (1 at 2.80, 1 at 2.84 and 1 at 2.87 Å). The shortest Na–Sb distance is 3.79 Å, Sb–Sb 3.81 Å and Na–Na 3.96 Å.", "Formation energy: −0.786 eV per atom, from bcc Na (space group Im-3m), rhombohedral Sb (space group R-3m) and orthorhombic S₈ (space group Fddd).", "Magnetism: no moments survive from a start with parallel spins.", "Band gap (revPBE+D3): 0.28 eV, indirect, from the zone-boundary point k = (0, 1, 0) to a point near k = (0.95, 0.01, −0.56). The least direct gap is 0.44 eV, at the zone-boundary point k = (0, 1, 0). Here k is in the reciprocal axes of the conventional cell."]}, "run_times": {"this_calculation": ["revPBE+D3 single point (8 atoms, 4×4×4 k-mesh, spin-polarised): 14 s on 4 vCPUs (AMD EPYC).", "revPBE+D3 relaxation, 2 runs (8 atoms): 10 s (100 k-points, 10 steps) and 22 s (294 k-points, 8 steps) on 16 vCPUs (AMD EPYC).", "revPBE+D3 single point with band energies (8 atoms, 150 k-points, bands at 411 k-points): 14 s on 16 vCPUs (AMD EPYC).", "revPBE+D3 single point with band energies, 3 runs (8 atoms, 150 k-points): from 17 s (bands at 15 k-points) to 23 s (bands at 91 k-points) on 4 vCPUs (Intel Xeon), summing to 59 s.", "s-dftd3, D3 dispersion energies at several volumes (8 atoms): 2 s on 4 vCPUs (Intel Xeon).", "Together these used 17 vCPU-minutes."]}}